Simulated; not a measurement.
{"formula": "PrOCl", "space_group": "P4/nmm", "property": "shifts of the vibrations at Γ with pressure", "method": {"name": "harmonic modes at Γ, from force constants by perturbation theory in r²SCAN, in cells with 2% less and more volume, with the shape and atoms relaxed", "program": "Our DFT code, with our own scripts for the modes and their slopes", "known_error": "In our tests on 14 insulators without moments, half of 62 measured slopes, all under 10 cm⁻¹ per GPa, were met within 0.4, and nine in ten within 1.1."}, "notes": ["A Grüneisen parameter is −d ln ν/d ln V, and a slope is that times the frequency over the bulk modulus, both at zero pressure and 0 K.", "In our tests, two codes' Grüneisen parameters differed by up to 0.15 for lines above 170 cm⁻¹, and mostly by up to 0.4 for those from 90 to 150, and none under 90 was compared. For a line near 90 cm⁻¹ that pressure softens fast, they were −5.9 and −4.4.", "Polar modes are taken at their transverse frequencies.", "Our tests of these vibrations against measurement had no crystal with a partly filled 4f shell in the core.", "The remaining notes are on the crystal's structure and ground state.", "Pr is calculated as trivalent, with its 4f electrons held in the core, so their moment and levels are left out. Its PAW file is pslibrary's, regenerated with an added f projector that was set by agreement with VASP.", "Pr's filled 4f level can really lie above the anions' bands, and narrow the gap greatly.", "The gap in r²SCAN is usually too narrow, unless a real 4f level lies inside it."], "structure": {"origin_choice": 2, "cell": {"a": 4.092, "c": 6.847}, "sites": [["Pr", "2c", 0.25, 0.25, 0.175], ["O", "2a", 0.75, 0.25, 0], ["Cl", "2c", 0.25, 0.25, 0.6284]], "relaxed_in": "r²SCAN", "starting_structure": "a measured one from the Crystallography Open Database"}, "values": {"highest_mode_slope_cm-1_per_GPa": 4.0, "highest_mode_gruneisen_parameter": 0.68, "least_gruneisen_parameter_of_modes_from_50_cm-1": 0.68, "modes": [{"frequency_cm-1": 110, "symmetry": "Eu", "allowed_in": "infrared", "gruneisen_parameter": 3.7, "slope_cm-1_per_GPa": 5.0, "kinetic_energy_and_motion": "Cl 81%, Pr 18%"}, {"frequency_cm-1": 122, "symmetry": "Eg", "allowed_in": "Raman", "gruneisen_parameter": 1.0, "slope_cm-1_per_GPa": 1.5, "kinetic_energy_and_motion": "Pr 99%"}, {"frequency_cm-1": 159, "symmetry": "A2u", "allowed_in": "infrared", "gruneisen_parameter": 4.0, "slope_cm-1_per_GPa": 7.8, "kinetic_energy_and_motion": "Cl 78%, Pr 21%"}, {"frequency_cm-1": 178, "symmetry": "Eg", "allowed_in": "Raman", "gruneisen_parameter": 2.27, "slope_cm-1_per_GPa": 5.0, "kinetic_energy_and_motion": "Cl 99%"}, {"frequency_cm-1": 186, "symmetry": "A1g", "allowed_in": "Raman", "gruneisen_parameter": 2.39, "slope_cm-1_per_GPa": 5.5, "kinetic_energy_and_motion": "Pr 76%, Cl 24%"}, {"frequency_cm-1": 214, "symmetry": "A1g", "allowed_in": "Raman", "gruneisen_parameter": 1.26, "slope_cm-1_per_GPa": 3.3, "kinetic_energy_and_motion": "Cl 76%, Pr 24%"}, {"frequency_cm-1": 344, "symmetry": "Eu", "allowed_in": "infrared", "gruneisen_parameter": 1.37, "slope_cm-1_per_GPa": 5.8, "kinetic_energy_and_motion": "O 91%; stretches Pr–O"}, {"frequency_cm-1": 362, "symmetry": "B1g", "allowed_in": "Raman", "gruneisen_parameter": 0.86, "slope_cm-1_per_GPa": 3.8, "kinetic_energy_and_motion": "O 100%; stretches Pr–O"}, {"frequency_cm-1": 471, "symmetry": "Eg", "allowed_in": "Raman", "gruneisen_parameter": 0.96, "slope_cm-1_per_GPa": 5.5, "kinetic_energy_and_motion": "O 99%; stretches Pr–O"}, {"frequency_cm-1": 479, "symmetry": "A2u", "allowed_in": "infrared", "gruneisen_parameter": 0.68, "slope_cm-1_per_GPa": 4.0, "kinetic_energy_and_motion": "O 91%; stretches Pr–O"}], "bulk_modulus_GPa": 81, "percent_change_of_axes_for_1_percent_of_volume": {"a": 0.26, "c": 0.48}}, "ground_state": {"method": "r²SCAN", "program": "our DFT code", "energy_above_hull_meV_per_atom": 0, "magnetic_order_without_4f_moments": "none"}, "notes_on_the_results": {"notes": ["A separate calculation of its harmonic spectrum, by frozen waves, found no imaginary mode at its own wavevectors."]}, "run_times": {"this_property": ["Our DFT code, r²SCAN relaxation in a fixed cell, 7 runs (6 atoms, 384 k-points): from 8 s (1 step) to 16 s (4 steps) on 4 vCPUs (AMD EPYC), summing to 79 s.", "Our DFT code, r²SCAN DFPT Γ-point phonons with their ground state, 3 runs (6 atoms, 72 k-points): 42 to 53 s each on 4 vCPUs (Intel Xeon), summing to 2.4 min.", "Together these used 15 vCPU-minutes."]}}